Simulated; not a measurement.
{"material": "amorphous SiO₂/largely crystalline HfO₂ with an oxide layer of 75% Ce and 25% Eu", "family": "dipole layers between amorphous silica and largely crystalline hafnia", "design": {"dopant": "Eu", "codopant": "Ce", "share": 75}, "added_cations_1e14_per_cm2": {"Ce": 5.44, "Eu": 1.81}, "method": "Learned potentials made this structure. NEP89 quenched the two films, and PET-MAD relaxed them, and then, with every mass set to 25 u, melted the middle of the stack at 5000 K, held it at 3200 K for 4.5 ps, cooled it to 1400 K in 9 ps and then to 100 K, and relaxed it. r²SCAN in VASP at 420 eV (PAW, Γ point, dipole correction) then relaxed it for up to 12 steps, towards 0.12 eV/Å. Atoms tagged 0 stayed where the potentials put them, and those tagged 2 moved as one body. A threshold shift is the vacuum step of a blank, which is the same stack with a layer of HfO₂, less this stack's. The learned potential is poor for open 4f shells, so it melted Y in place of Eu, and only the DFT relaxation tells the two apart. There Eu is trivalent, with its 4f electrons held in the core, so their levels are left out of the gap. Our DFT code has no PAW file of Eu, Gd or Yb with 4f in the core, so VASP calculated these cells. The undoped ones are our DFT code's.", "check_against_measurements": "This method missed its check: for six elements, differences between mean shifts were 0.32 V off, where 0.25 was allowed and predicting no change gives 0.44. That supports a large change's direction, and not its size. The other quantities are unchecked. No measured shift was compared for Ce. No measured shift was compared for Eu.", "limits": "There is no silicon channel, gate metal or fixed charge, and the layer was put at the interface by hand. The potentials have no explicit long-range electrostatics. PET-MAD's energies favour large dipoles more than r²SCAN's do, so it probably exaggerates differences between layers. The slab's free faces can set its gap. The melt's height is fixed by an assumed volume for each oxide, which the added thickness mostly repeats.", "note": "This is one small glass. Its step scatters from glass to glass by 0.6 to 1.2 V, depending on the layer, so only the mean of many is a prediction. A state's shares are of its weight inside VASP's PAW spheres, and another division would give other shares.", "zero_of_the_shifts": "The blank only adds HfO₂ to HfO₂, which should shift nothing, yet its vacuum step lies 0.26 ± 0.05 V from that of the stack with no layer, for an unknown cause. So the zero of these shifts is unsure by about that much, and those from the blank were mostly more negative than the measured ones.", "threshold_shift_of_all_cells_V": {"mean": -0.483, "standard_error": 0.062, "cells": 123, "mean_from_the_stack_with_no_layer": -0.203}, "r2SCAN": {"vacuum_step_hafnia_less_silica_eV": -0.971, "slab_gap_eV": 1.453, "highest_filled_state_shares": {"O": 0.89, "Si": 0.01, "Hf": 0.0, "Ce": 0.06, "Eu": 0.04}, "lowest_empty_state_shares": {"O": 0.01, "Si": 0.0, "Hf": 0.0, "Ce": 0.99, "Eu": 0.0}, "threshold_shift_V": -1.032, "largest_force_left_eV_per_angstrom": 0.097, "dopants": {"Ce": {"effective_coordination_number": 4.73, "oxygen_bond_angstrom": 2.211, "share_of_its_oxygens_on_Si": 0.52, "share_of_its_oxygens_on_Hf": 0.28}, "Eu": {"effective_coordination_number": 4.72, "oxygen_bond_angstrom": 2.273, "share_of_its_oxygens_on_Si": 0.6, "share_of_its_oxygens_on_Hf": 0.1}}, "Si_O_Si_bridges": 40, "oxygens_on_one_Si": 17, "O_O_bonds": 0}, "structure_from_the_learned_potentials": {"cell_angstrom": [10.5, 10.5, 30.0], "elements": "O O Si O Si Si Si O O O O Si O O O O O O O Si O Si O Si O Si Si O O Si O Si O O O O O Si O O Si O Si Si O O Si O O O O Si Si O O O Si O Si O O O O O O O O Si O Si Si O Hf O O Hf O Hf O O Hf O Hf O O O O O Hf Hf O O Hf O O O O Hf O O Hf O O O O O O O Hf Hf O O O O Hf O Hf O Hf Hf O O Hf Hf Hf O O Hf O O Hf O Hf O O O O Hf O Hf O O O O O O O Ce Eu Ce Eu O O O Ce Ce O O O O Ce O Ce O O O O", "tags": "01110001101101101001010101101101101111000100010111111011000110001001110122111111122221211221121121211211112212212122222112221121222221112211212111111111111111111111111", "positions_angstrom": [[1.367, 3.552, 9.139], [3.739, 3.134, 10.181], [6.979, 4.749, 9.645], [4.237, 1.191, 12.196], [2.68, 0.043, 7.344], [1.785, 3.06, 7.643], [7.221, 2.867, 6.028], [3.82, 8.17, 10.782], [8.833, 8.655, 10.72], [1.906, 1.447, 7.576], [8.565, 0.891, 10.627], [3.051, 3.98, 17.422], [5.672, 4.278, 8.731], [8.318, 2.61, 15.292], [10.366, 3.138, 13.73], [3.459, 10.0, 8.69], [2.858, 3.729, 19.102], [0.466, 3.497, 6.718], [2.461, 7.602, 8.67], [8.708, 3.257, 13.885], [6.526, 1.433, 5.627], [0.945, 7.056, 12.829], [8.234, 2.994, 7.38], [7.817, 9.912, 10.598], [9.153, 5.465, 6.65], [6.455, 9.166, 13.28], [10.118, 7.97, 17.783], [6.089, 9.77, 6.861], [6.12, 0.08, 14.107], [3.464, 8.468, 12.328], [8.081, 5.749, 8.968], [10.418, 8.895, 10.892], [0.419, 5.546, 12.963], [5.876, 3.805, 6.241], [2.227, 1.548, 13.665], [0.628, 7.509, 11.302], [6.653, 9.662, 11.678], [2.167, 3.001, 10.464], [10.291, 7.312, 7.963], [7.688, 7.738, 7.438], [4.943, 3.433, 7.551], [10.082, 6.678, 18.877], [8.811, 6.591, 7.771], [9.366, 3.856, 6.498], [3.839, 0.305, 6.196], [6.234, 5.365, 15.497], [5.399, 0.698, 6.593], [1.861, 1.46, 10.934], [9.948, 3.392, 11.229], [6.403, 9.367, 16.489], [2.564, 7.261, 13.014], [0.398, 4.017, 12.454], [8.633, 2.439, 11.111], [5.242, 8.067, 8.65], [7.61, 3.254, 10.112], [8.278, 4.754, 13.595], [3.756, 8.474, 9.222], [8.5, 3.417, 5.108], [6.584, 8.789, 8.028], [2.498, 9.76, 12.306], [1.814, 5.014, 17.364], [1.533, 9.385, 7.047], [3.312, 3.668, 7.341], [7.314, 9.8, 9.077], [4.816, 8.65, 13.12], [0.505, 9.265, 9.44], [5.182, 1.82, 7.783], [9.909, 9.493, 13.624], [3.172, 6.39, 19.305], [2.62, 0.866, 12.259], [1.046, 8.33, 8.226], [10.455, 9.961, 12.133], [8.404, 9.709, 23.357], [4.906, 0.645, 24.885], [8.373, 1.667, 20.967], [1.451, 0.192, 19.474], [1.384, 9.384, 21.118], [4.954, 5.431, 19.48], [8.484, 9.425, 21.186], [4.898, 9.407, 21.265], [10.177, 2.741, 20.785], [10.151, 5.577, 23.076], [1.4, 4.458, 23.361], [3.154, 0.321, 23.073], [3.152, 5.568, 23.067], [6.699, 4.068, 19.213], [10.154, 0.326, 23.065], [8.828, 8.138, 16.871], [1.347, 5.321, 19.355], [6.654, 7.044, 24.458], [1.402, 0.643, 24.886], [3.28, 10.458, 15.5], [4.964, 0.163, 19.708], [1.399, 3.085, 24.836], [2.925, 2.769, 16.361], [8.288, 9.549, 13.636], [4.899, 3.087, 24.84], [8.385, 5.351, 19.422], [3.152, 3.043, 22.879], [6.652, 9.386, 19.314], [6.656, 2.768, 20.788], [8.401, 5.897, 24.892], [1.438, 1.634, 21.07], [1.443, 4.184, 21.181], [8.427, 6.874, 20.859], [1.039, 7.842, 17.076], [10.152, 8.3, 22.879], [6.653, 8.298, 22.875], [6.672, 8.006, 20.745], [10.154, 7.047, 24.464], [4.903, 5.895, 24.881], [1.293, 6.868, 20.833], [10.154, 3.05, 22.878], [8.345, 4.183, 21.215], [3.154, 7.042, 24.454], [3.153, 8.294, 22.871], [10.154, 1.793, 24.459], [6.655, 0.326, 23.068], [6.654, 1.791, 24.463], [3.137, 2.673, 20.816], [5.892, 1.848, 16.195], [8.404, 0.644, 24.885], [1.403, 9.708, 23.357], [3.153, 1.792, 24.464], [10.125, 8.019, 20.794], [4.853, 4.177, 21.106], [8.402, 8.339, 24.831], [3.14, 7.899, 20.746], [4.902, 8.336, 24.829], [8.405, 3.085, 24.833], [4.902, 4.454, 23.36], [6.654, 5.573, 23.07], [8.403, 4.46, 23.363], [10.269, 10.498, 14.828], [1.547, 0.012, 17.485], [4.598, 4.539, 17.567], [1.405, 8.337, 24.83], [4.904, 9.708, 23.357], [4.932, 1.621, 21.155], [8.338, 0.257, 19.451], [1.405, 5.896, 24.887], [10.088, 9.144, 19.022], [6.648, 3.046, 22.882], [8.551, 0.705, 17.502], [8.126, 5.255, 17.39], [3.345, 9.177, 19.17], [5.281, 3.549, 13.285], [7.822, 0.252, 15.707], [6.417, 5.664, 13.332], [4.485, 1.512, 14.687], [1.346, 1.237, 15.703], [1.865, 3.881, 11.797], [4.508, 7.43, 16.775], [10.098, 4.135, 19.309], [5.413, 2.85, 11.42], [6.797, 3.76, 16.776], [8.009, 2.371, 12.626], [10.22, 1.23, 19.383], [6.581, 6.636, 19.088], [6.793, 7.699, 14.028], [2.982, 8.725, 16.864], [0.106, 8.016, 13.837], [6.711, 7.351, 16.515], [4.942, 6.908, 20.998], [3.246, 1.194, 19.338], [6.331, 5.198, 11.061], [6.556, 1.383, 19.235]]}, "structure_after_r2SCAN": {"cell_angstrom": [10.5, 10.5, 30.0], "elements": "O O Si O Si Si Si O O O O Si O O O O O O O Si O Si O Si O Si Si O O Si O Si O O O O O Si O O Si O Si Si O O Si O O O O Si Si O O O Si O Si O O O O O O O O Si O Si Si O Hf O O Hf O Hf O O Hf O Hf O O O O O Hf Hf O O Hf O O O O Hf O O Hf O O O O O O O Hf Hf O O O O Hf O Hf O Hf Hf O O Hf Hf Hf O O Hf O O Hf O Hf O O O O Hf O Hf O O O O O O O Ce Eu Ce Eu O O O Ce Ce O O O O Ce O Ce O O O O", "tags": "01110001101101101001010101101101101111000100010111111011000110001001110122111111122221211221121121211211112212212122222112221121222221112211212111111111111111111111111", "positions_angstrom": [[1.367, 3.552, 9.139], [3.739, 3.227, 10.216], [6.953, 4.785, 9.649], [4.242, 1.368, 12.268], [2.68, 0.043, 7.344], [1.785, 3.06, 7.643], [7.221, 2.867, 6.028], [3.775, 8.225, 10.791], [8.827, 8.743, 10.78], [1.906, 1.447, 7.576], [8.501, 0.961, 10.663], [3.039, 4.199, 17.484], [5.672, 4.278, 8.731], [8.261, 2.771, 15.318], [10.282, 3.264, 13.743], [3.459, 10.0, 8.69], [2.702, 3.861, 19.112], [0.466, 3.497, 6.718], [2.461, 7.602, 8.67], [8.622, 3.414, 13.901], [6.526, 1.433, 5.627], [0.912, 7.146, 12.861], [8.234, 2.994, 7.38], [7.781, 9.97, 10.612], [9.153, 5.465, 6.65], [6.494, 9.295, 13.325], [10.114, 8.225, 17.84], [6.089, 9.77, 6.861], [6.018, 0.163, 14.13], [3.502, 8.492, 12.36], [8.081, 5.749, 8.968], [10.42, 8.965, 10.906], [0.396, 5.632, 12.996], [5.876, 3.805, 6.241], [2.193, 1.68, 13.702], [0.615, 7.574, 11.324], [6.603, 9.716, 11.68], [2.166, 3.054, 10.486], [10.291, 7.312, 7.963], [7.688, 7.738, 7.438], [4.943, 3.433, 7.551], [10.069, 6.914, 18.904], [8.811, 6.591, 7.771], [9.366, 3.856, 6.498], [3.839, 0.305, 6.196], [6.185, 5.553, 15.592], [5.399, 0.698, 6.593], [1.892, 1.512, 10.981], [9.901, 3.465, 11.242], [6.338, 9.615, 16.601], [2.536, 7.337, 13.039], [0.353, 4.111, 12.46], [8.586, 2.51, 11.142], [5.242, 8.067, 8.65], [7.566, 3.303, 10.135], [8.168, 4.903, 13.593], [3.756, 8.474, 9.222], [8.5, 3.417, 5.108], [6.584, 8.789, 8.028], [2.642, 9.854, 12.445], [1.855, 5.304, 17.409], [1.533, 9.385, 7.047], [3.312, 3.668, 7.341], [7.314, 9.8, 9.077], [4.926, 8.473, 13.083], [0.505, 9.265, 9.44], [5.182, 1.82, 7.783], [9.894, 9.634, 13.611], [3.197, 6.548, 19.432], [2.642, 0.962, 12.331], [1.046, 8.33, 8.226], [10.519, 10.058, 12.125], [8.42, 9.924, 23.394], [4.922, 0.86, 24.921], [8.388, 1.91, 20.995], [1.463, 0.419, 19.565], [1.396, 9.602, 21.184], [5.014, 5.687, 19.554], [8.506, 9.662, 21.233], [4.914, 9.63, 21.314], [10.199, 2.971, 20.836], [10.167, 5.792, 23.113], [1.415, 4.673, 23.398], [3.17, 0.536, 23.11], [3.168, 5.784, 23.103], [6.731, 4.317, 19.288], [10.17, 0.542, 23.102], [8.81, 8.438, 16.945], [1.35, 5.544, 19.39], [6.67, 7.26, 24.495], [1.418, 0.858, 24.923], [3.226, 10.681, 15.587], [4.989, 0.406, 19.79], [1.415, 3.301, 24.872], [2.929, 3.023, 16.372], [8.276, 9.766, 13.56], [4.915, 3.302, 24.876], [8.41, 5.586, 19.485], [3.167, 3.258, 22.916], [6.679, 9.639, 19.391], [6.672, 2.998, 20.839], [8.417, 6.112, 24.929], [1.454, 1.857, 21.126], [1.46, 4.408, 21.23], [8.448, 7.105, 20.91], [1.034, 8.11, 17.125], [10.168, 8.515, 22.916], [6.669, 8.513, 22.912], [6.704, 8.252, 20.8], [10.169, 7.262, 24.5], [4.919, 6.111, 24.918], [1.284, 7.099, 20.846], [10.17, 3.266, 22.915], [8.364, 4.414, 21.267], [3.17, 7.257, 24.491], [3.169, 8.51, 22.907], [10.17, 2.009, 24.496], [6.671, 0.541, 23.104], [6.67, 2.007, 24.5], [3.138, 2.9, 20.855], [5.883, 2.055, 16.22], [8.42, 0.859, 24.922], [1.419, 9.924, 23.394], [3.169, 2.007, 24.5], [10.132, 8.254, 20.851], [4.846, 4.4, 21.13], [8.418, 8.554, 24.868], [3.149, 8.094, 20.812], [4.918, 8.552, 24.865], [8.421, 3.3, 24.87], [4.918, 4.669, 23.397], [6.67, 5.788, 23.106], [8.419, 4.676, 23.4], [10.249, 10.622, 14.829], [1.552, 0.25, 17.579], [4.599, 4.7, 17.714], [1.421, 8.552, 24.866], [4.92, 9.923, 23.394], [4.952, 1.856, 21.207], [8.351, 0.51, 19.492], [1.421, 6.111, 24.924], [10.109, 9.383, 19.089], [6.664, 3.262, 22.919], [8.544, 0.958, 17.543], [8.115, 5.472, 17.445], [3.332, 9.372, 19.248], [5.221, 3.725, 13.378], [7.789, 0.392, 15.759], [6.29, 5.931, 13.414], [4.445, 1.695, 14.753], [1.238, 1.476, 15.78], [1.812, 3.959, 11.791], [4.526, 7.618, 16.928], [10.104, 4.373, 19.37], [5.39, 3.028, 11.51], [6.803, 3.942, 16.859], [7.94, 2.494, 12.652], [10.241, 1.467, 19.446], [6.624, 6.888, 19.138], [6.892, 7.933, 14.248], [3.0, 8.962, 16.973], [0.041, 8.128, 13.826], [6.705, 7.55, 16.632], [4.984, 7.148, 21.045], [3.271, 1.395, 19.416], [6.283, 5.263, 11.052], [6.564, 1.63, 19.288]]}, "run_times": ["melt and quench of 2 cells with the learned potential PET-MAD, 64 runs (167 atoms): 2,068 to 5,262 s each on 4 vCPUs (AMD EPYC, Intel Xeon).", "r²SCAN relaxation in VASP, 128 runs (167 atoms): 1,281 to 13,931 s each on 16 vCPUs (AMD EPYC, Intel Xeon).", "HSE06 single point in VASP, 4 runs (167 atoms): 1,666 to 3,541 s each on 16 vCPUs (AMD EPYC, Intel Xeon)."]}